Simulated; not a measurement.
{"formula": "Sb2Se3", "space_group": "Pnma", "property": "the gap's shift by zero-point motion and by warming, and its slope", "method": {"name": "the gap with temperature, starting from the crystal as relaxed in r²SCAN+rVV10", "program": "VASP 6.6.1; our DFT code; the learned potential PET-OMAD", "settings": {"functional": "r2SCAN"}, "run_in": "r²SCAN", "in_general": "Second-order perturbation theory (Allen, Heine and Cardona, non-adiabatic) shifts the ground state's band edges by PBEsol's or r²SCAN's harmonic phonons, corrected for long polar waves. Thermal expansion comes from a learned potential, which relaxes the crystal itself, and its effect from the ground state's method. Anharmonicity, spin–orbit coupling and excitons are omitted. PBE's zero-point shifts mostly lie within 25% of measured ones (Miglio and others, 2020), and slopes are usually too gentle. A run that names no functional takes r²SCAN where the tool allows that for the crystal, and otherwise PBEsol. In our tests on 15 crystals, r²SCAN's zero-point shifts were 40% over measured ones at the median. PBEsol's shifts are ABINIT's or Quantum ESPRESSO 7.5's, with our own pseudopotentials. r²SCAN's are VASP's, from displaced supercells. Our scripts join the sums and work out α, the expansion, supercells' force constants and, outside ABINIT, the longest waves."}, "structure": {"cell": {"a": 12.01, "b": 3.989, "c": 11.599}, "sites": [["Sb", "4c", 0.0302, 0.25, 0.1708], ["Sb", "4c", 0.3551, 0.25, 0.9615], ["Se", "4c", 0.053, 0.25, 0.6287], ["Se", "4c", 0.2105, 0.25, 0.306], ["Se", "4c", 0.372, 0.25, 0.5541]], "relaxed_in": "r²SCAN+rVV10", "starting_structure": "a measured one from the Crystallography Open Database"}, "values": {"zero-point_shift_of_the_gap_with_r²SCAN's_phonons_in_meV": null, "shift_of_the_gap_at_300_K_from_the_static_crystal's_with_r²SCAN's_phonons_in_meV": null, "change_of_the_gap_with_temperature_near_300_K_with_r²SCAN's_phonons_in_meV/K": null, "change_of_the_gap_with_temperature_near_300_K_at_a_fixed_lattice_with_r²SCAN's_phonons_in_meV/K": null, "zero-point_shift_of_the_gap_at_a_fixed_lattice_with_r²SCAN's_phonons_in_meV": null, "shift_of_the_gap_at_300_K_at_a_fixed_lattice_with_r²SCAN's_phonons_in_meV": null, "band_gap_at_300_K_with_r²SCAN's_phonons_in_eV": null, "Fröhlich_coupling_α_of_the_more_strongly_coupled_carrier_with_r²SCAN's_phonons": null}, "notes_on_the_results": {"notes": ["The gap with temperature, by the non-adiabatic theory of Allen, Heine and Cardona in VASP, with r²SCAN's electrons and harmonic phonons in the ground state's own cell: no result. In r²SCAN a phonon branch is imaginary or nearly so between the wave vectors that were calculated. Either the crystal is close to a distortion or the interpolation fails, and harmonic averages can't be trusted. In a first supercell, of 60 atoms, a phonon branch came out imaginary or nearly so between the calculated wave vectors, so the run was repeated in one of 160 atoms, whose result this is. The first supercell's shifts at a fixed lattice, at 0 and 300 K, were −77 and −200 meV, with a slope of −0.511 meV/K."]}, "run_times": {"this_calculation": ["Our DFT code, r²SCAN single point (20 atoms, 40 k-points): 20 s on 4 vCPUs (AMD EPYC).", "Our DFT code, r²SCAN DFPT permittivity and Born charges with their ground state (20 atoms, 40 k-points, 960-point k-mesh for the field's response in a reduced basis): 16 min on 16 vCPUs (AMD EPYC).", "The learned potential PET-OMAD, relaxation, and quasi-harmonic phonons in supercells (20-atom unit cell): 2.8 min on 4 vCPUs (Intel Xeon).", "Our DFT code, r²SCAN+rVV10 single point, 4 runs (20 atoms, 84 k-points): 12 to 23 s each on 16 vCPUs, summing to 59 s.", "Our DFT code, r²SCAN+rVV10 single point with band energies, 4 runs (20 atoms, 20 k-points, bands at 18 k-points): 13 to 25 s each on 16 vCPUs, summing to 78 s."]}}